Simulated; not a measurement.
{"formula": "La3Zn2In", "space_group": "P4/mmm", "property": "magnetic moments under pressure", "method": {"name": "r²SCAN, from cells of slightly less and more volume with the shape and atoms relaxed, at 0 K", "program": "dft", "known_error": "In our tests of r²SCAN on three strongly magnetic metals, the net moment's fall with pressure was within 12% of the measured one in two of them, but three times too small in YFe₂, and in 29 crystals whose d ln m/d ln V was 1 or more, another meta-GGA found no magnetic order in half, and typically differed by a factor of two in the rest."}, "caution": "The crystal's structure or ground state is in some doubt; see the notes after the results.", "values": {"log_moment_slope_with_log_volume": 2.67, "hydrostatic_bulk_modulus_GPa": 48.8}, "structure": {"cell": {"a": 3.771, "c": 11.781}, "sites": [["La", "1a", 0, 0, 0], ["La", "2g", 0, 0, 0.3149], ["Zn", "2h", 0.5, 0.5, 0.1542], ["In", "1d", 0.5, 0.5, 0.5]], "relaxed_in": "r²SCAN", "starting_structure": "a calculated one from the Alexandria database"}, "ground_state": {"method": "r²SCAN", "program": "dft", "energy_above_hull_meV_per_atom": 21, "magnetic_order": "ferromagnetic", "kind_of_order_is_decided_in_this_method": false}, "notes_on_the_results": {"notes": ["With 2% less and more volume (steps of 0.02 in ln V), and the shape and atoms relaxed, in the same magnetic order, the pressure changes by +1.01 and −0.94 GPa, which is a bulk modulus of 48.8 GPa. Each 1% of volume changes a by 0.34% and c by 0.33%.", "The integral of the spin density's size, which is 0.08 μB per atom, changes by −5.87% when squeezed and by +4.79% when stretched, so d ln m/d ln V is 2.67. The net moment changes by −0.021 and +0.021 μB per formula unit.", "The remaining notes are on the crystal's structure and ground state.", "The magnetic order is undecided, since the lowest states are too close to rank with confidence. DFT often gives a metal weak moments that the real one lacks, so this one's may not be real."]}, "run_times": {"this_property": ["r²SCAN relaxation in a fixed cell, 5 runs (6 atoms, 486 k-points, spin-polarised): from 12 s (1 step) to 29 s (4 steps) on 16 vCPUs (AMD EPYC), summing to 1.7 min."]}}